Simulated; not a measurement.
{"formula": "Pr3(BO3)2Cl3", "space_group": "P6_3/m", "property": "refractive index and optical absorption", "method": {"name": "r²SCAN by independent particles, moved to HSE06's gap, without excitons, local fields, phonons or spin–orbit coupling", "program": "our DFT code", "known_error": "We have no test with 4f electrons held in the core, and in our tests on 54 other crystals with direct gaps over 1.2 eV, it missed the refractive index measured below the gap by 3% on average."}, "notes": ["The 4f electrons of Pr are held in the core, so every transition from or to them is missing, and the real crystal can absorb light below these onsets.", "The onsets share the error of HSE06's gap. In our tests on 19 crystals other than halides to which it gave over 6 eV, HSE06 missed the measured gap, mostly an edge of absorption, by 0.65 eV on average, and was usually too narrow.", "The remaining notes are on the crystal's structure and ground state.", "Pr is calculated as trivalent, with its 4f electrons held in the core, so their moment and levels are left out. Its PAW file is pslibrary's, regenerated with an added f projector that was set by agreement with VASP.", "Pr's filled 4f level can really lie above the anions' bands, and narrow the gap greatly.", "The gap in r²SCAN is usually too narrow, unless a real 4f level lies inside it."], "values": {"refractive_index_at_long_wavelengths": 1.9, "electronic_permittivity": 3.61, "refractive_index_at_589_nm": 1.93, "refractive_index_at_589_nm_by_polarisation": {"across c": 1.94, "along c": 1.9}, "birefringence_at_long_wavelengths": 0.043, "birefringence_at_589_nm": 0.045, "abbe_number": 46, "onset_of_direct_absorption_at_1_per_μm_eV": 6.55, "onset_above_band_gap_eV": 0.2, "onset_of_direct_absorption_at_10_per_μm_eV": 6.8, "direct_absorption_at_589_nm_per_μm": 0, "efficiency_of_an_ideal_solar_cell_0.5_μm_thick_by_direct_absorption_percent": 0.0}, "structure": {"cell": {"a": 9.213, "c": 5.801}, "sites": [["Pr", "6h", 0.0507, 0.3866, 0.25], ["B", "4f", "1/3", "2/3", 0.5142], ["O", "12i", 0.1712, 0.6345, 0.0017], ["Cl", "6h", 0.2401, 0.2035, 0.25]], "relaxed_in": "r²SCAN", "starting_structure": "a guess, made by putting other elements into another crystal's structure, and relaxing or resizing it with learned potentials"}, "ground_state": {"method": "r²SCAN", "program": "our DFT code", "energy_above_hull_meV_per_atom": 3, "magnetic_order_without_4f_moments": "none"}, "notes_on_the_results": {"notes": ["Every transition is moved up by 1.02 eV, which makes the least direct gap 6.36 eV, as in HSE06. The band gap in HSE06 is 6.34 eV, and without phonons nothing is absorbed between the two.", "The transition across r²SCAN's least direct gap, at Γ, is forbidden or nearly so: its Kane energy 2|p|²/m is under 0.01 eV. The first transition at that point whose mean Kane energy is 1 eV or more lies 0.39 eV higher.", "Some polarisation reaches 1 per μm at 6.43 eV, and at 6.64 eV all of them do, a spread of 0.21 eV. By axis, it is first reached at 6.43 eV across c and 6.64 eV along c.", "Up to 13 eV, the mean ε₂, smoothed by 0.1 eV, has a peak of 6.9 at 8.9 eV."]}, "run_times": {"this_property": ["Our DFT code, HSE06 single point with band energies (28 atoms, 16 k-points, bands at 3 k-points): 2.8 min on 16 vCPUs (Intel Xeon).", "Our DFT code, r²SCAN single point with independent-particle optics (28 atoms, 45 k-points, 215 bands, k·p interpolation between the k-points): 2.6 min on 4 vCPUs (Intel Xeon).", "Our DFT code, r²SCAN single point with independent-particle optics (28 atoms, 45 k-points, 1 k-point for the optics, 85 empty bands): 37 s on 4 vCPUs (Intel Xeon).", "Together these used 58 vCPU-minutes."]}}